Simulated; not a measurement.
{"formula": "BiAsO4", "space_group": "I4_1/a", "property": "phonon spectrum", "method": {"name": "harmonic phonons by finite displacements in r²SCAN", "program": "The DFT code for the forces and phonopy 4.13 for the interpolation, with our own scripts for the force constants and sums", "known_error": "In our tests of r²SCAN on insulators without moments, the highest optical frequency at Γ, without any longitudinal shift, was typically 1.3% from the measured one (91 crystals) and the entropy at 298 K 1.2% (62), with nine in ten within about 6 and 4%, but one soft polar mode was 30% too low."}, "notes": ["The force constants are from frozen waves at 10 distinct wavevectors, on a superlattice that is at least 14 Å across.", "The LO–TO splitting is from Born charges and ε∞ found by perturbation theory with r²SCAN.", "The optical frequencies at Γ are without the shift of the longitudinal modes.", "The sums over the modes are given whether or not the crystal survives to each temperature, and leave out anharmonicity and thermal expansion.", "An instability between the calculated wavevectors could be missed, as could a weak one to a uniform strain.", "The Debye temperature is that of a Debye spectrum with the same mean frequency, and can lie far from the usual one, which rests on the sound waves.", "The dispersion's lines are in the reciprocal axes of the conventional cell, and run from Γ up to the wave that doubles the primitive cell. At ζ = 0 the longitudinal modes have their shift for that direction.", "Wavevectors q are in the reciprocal axes of the conventional cell.", "The vibrations are calculated without spin–orbit coupling, which can shift them with such heavy atoms.", "The remaining notes are on the crystal's structure and ground state.", "With spin–orbit coupling a gap in r²SCAN is usually too narrow, so it needn't be nearer the real one than the gap without."], "values": {"has_imaginary_modes": false, "highest_frequency_cm-1": 861, "optical_frequencies_at_gamma_cm-1": [77, 77, 79, 103, 121, 121, 157, 162, 162, 183, 183, 226, 259, 263, 263, 293, 355, 366, 368, 368, 411, 411, 439, 454, 456, 719, 740, 743, 743, 752, 752, 801, 808], "highest_longitudinal_frequency_at_gamma_cm-1": 861, "frequencies_at_zone_boundary_cm-1": {"q = (0, 0, 1)": [43, 43, 67, 67, 103, 103, 127, 127, 161, 161, 167, 167, 197, 197, 235, 235, 247, 247, 351, 351, 363, 363, 400, 400, 414, 414, 482, 482, 728, 728, 766, 766, 776, 776, 809, 809], "q = (1/2, 1/2, 0)": [47, 47, 77, 77, 98, 98, 132, 132, 167, 167, 178, 178, 191, 191, 234, 234, 253, 253, 311, 311, 365, 365, 406, 406, 422, 422, 453, 453, 733, 733, 750, 750, 790, 790, 802, 802], "q = (1/2, 0, 1/2)": [48, 60, 66, 91, 96, 123, 129, 140, 142, 162, 177, 184, 206, 211, 234, 265, 268, 290, 315, 330, 350, 371, 395, 413, 419, 427, 458, 458, 712, 730, 750, 766, 775, 802, 805, 843]}, "dispersion_cm-1": {"(ζ, 0, 0)": {"ζ = 0": [0, 0, 0, 77, 77, 79, 103, 121, 157, 161, 161, 161, 183, 226, 234, 259, 263, 263, 293, 355, 366, 368, 411, 411, 439, 440, 454, 456, 719, 740, 743, 752, 752, 801, 808, 861], "ζ = 1/2": [42, 58, 82, 91, 99, 111, 117, 143, 153, 157, 184, 185, 205, 206, 236, 265, 268, 281, 324, 328, 351, 372, 394, 412, 419, 426, 454, 462, 717, 728, 751, 764, 773, 802, 806, 844], "ζ = 1": [43, 43, 67, 67, 103, 103, 127, 127, 161, 161, 167, 167, 197, 197, 235, 235, 247, 247, 351, 351, 363, 363, 400, 400, 414, 414, 482, 482, 728, 728, 766, 766, 776, 776, 809, 809]}, "(ζ, ζ, 0)": {"ζ = 0": [0, 0, 0, 77, 77, 79, 103, 121, 157, 161, 161, 161, 183, 226, 234, 259, 263, 263, 293, 355, 366, 368, 411, 411, 439, 440, 454, 456, 719, 740, 743, 752, 752, 801, 808, 861], "ζ = 1/4": [35, 41, 80, 89, 99, 100, 107, 133, 154, 164, 176, 185, 192, 225, 234, 248, 249, 292, 301, 337, 346, 379, 389, 411, 435, 438, 449, 452, 727, 727, 741, 752, 771, 802, 802, 847], "ζ = 1/2": [47, 47, 77, 77, 98, 98, 132, 132, 167, 167, 178, 178, 191, 191, 234, 234, 253, 253, 311, 311, 365, 365, 406, 406, 422, 422, 453, 453, 733, 733, 750, 750, 790, 790, 802, 802]}, "(0, 0, ζ)": {"ζ = 0": [0, 0, 0, 77, 77, 103, 121, 121, 157, 162, 162, 167, 183, 183, 226, 259, 263, 263, 331, 355, 366, 368, 368, 411, 411, 454, 456, 497, 719, 743, 743, 752, 752, 801, 808, 822], "ζ = 1/2": [30, 30, 66, 73, 73, 105, 124, 124, 161, 163, 164, 164, 189, 189, 228, 250, 256, 256, 337, 362, 366, 366, 369, 412, 412, 432, 469, 493, 733, 733, 739, 761, 761, 801, 803, 817], "ζ = 1": [43, 43, 67, 67, 103, 103, 127, 127, 161, 161, 167, 167, 197, 197, 235, 235, 247, 247, 351, 351, 363, 363, 400, 400, 414, 414, 482, 482, 728, 728, 766, 766, 776, 776, 809, 809]}}, "density_of_states": {"bin_width_cm-1": 50, "percent_of_modes": [4, 9, 11, 12, 9, 6, 6, 7, 10, 4, 0, 0, 0, 0, 7, 7, 8, 0]}, "mean_frequency_cm-1": 359, "mean_frequency_by_element_cm-1": {"Bi": 91, "As": 321, "O": 435}, "debye_temperature_of_the_mean_frequency_K": 688, "widest_gap_cm-1": 211, "branch_groups": [{"branches": 28, "range_cm-1": [0, 497], "kinetic_energy_percent": {"O": 61, "Bi": 21, "As": 17}}, {"branches": 8, "range_cm-1": [708, 861], "kinetic_energy_percent": {"O": 85, "As": 15}}], "zero_point_energy_meV_per_atom": 66.7, "vibrational_free_energy_meV_per_atom": {"50 K": 66, "100 K": 64, "200 K": 52, "298 K": 33, "600 K": -61, "1000 K": -242}, "vibrational_entropy_J_per_K_mol_atoms": {"50 K": 2.3, "100 K": 6.8, "200 K": 15.3, "298 K": 22.2, "600 K": 37.0, "1000 K": 49.1}, "isochoric_heat_capacity_J_per_K_mol_atoms": {"50 K": 4.1, "100 K": 9.1, "200 K": 15.4, "298 K": 18.9, "600 K": 22.9, "1000 K": 24.2}, "isochoric_specific_heat_at_298_K_J_per_g_K": 0.326, "mean_on_site_force_constant_N_per_m": {"Bi": 142, "As": 705, "O": 230}, "rms_displacement_along_one_axis_at_298_K_Å": {"Bi": 0.091, "As": 0.067, "O": 0.091}, "rms_displacement_along_one_axis_at_0_K_Å": {"Bi": 0.034, "As": 0.034, "O": 0.059}, "rms_displacement_by_axis_at_298_K_Å": {"Bi": {"c": 0.095, "perpendicular to c": 0.09}, "As": {"c": 0.074, "perpendicular to c": 0.064}, "O": {"c": 0.092, "perpendicular to c": 0.091}}}, "measured": ["Measured on BiAsO4 (phase not stated): heat capacity 121.12 J/(mol K) (298.15 K).", "Measured on BiAsO4 (phase not stated): heat capacity 20.187 J/(K·mol of atoms) (298.15 K).", "Measured on BiAsO4 (phase not stated): standard entropy 28.012 J/(K·mol of atoms) (298.15 K).", "Measured on BiAsO4 (phase not stated): standard entropy 168.07 J/(mol K), or 28.012 J/(K·mol of atoms) (298.15 K).", "Measured on BiAsO4 (phase not stated): standard entropy 168.07 J/(mol K) (298.15 K)."], "structure": {"origin_choice": 2, "cell": {"a": 5.096, "c": 11.702}, "sites": [["Bi", "4a", 0, 0.25, 0.125], ["As", "4b", 0, 0.25, 0.625], ["O", "16f", 0.14, 0.0044, 0.7023]], "relaxed_in": "r²SCAN", "starting_structure": "a calculated one from the Materials Project"}, "ground_state": {"method": "r²SCAN", "program": "dft", "energy_above_hull_meV_per_atom": 0, "magnetic_order": "none"}, "notes_on_the_results": {"notes": ["The zone's boundary is listed only where a wave doubles the cell. The softest mode there has 90% of its kinetic energy on Bi, and moves the atoms mostly perpendicular to c. Bi moves furthest.", "The remaining notes are on the crystal's structure and ground state.", "Without spin–orbit coupling, a wide gap in r²SCAN of an oxide of Bi is typically within about 10% of the measured edge of absorption."]}, "run_times": {"this_property": ["r²SCAN single point, 11 runs (12 atoms, 128 k-points): 13 to 29 s each on 4 vCPUs, summing to 4.0 min.", "r²SCAN single point, 88 runs: from 16 s (24 atoms, 64 k-points) to 96 s (48 atoms, 32 k-points) on 16 vCPUs, summing to 76 min.", "r²SCAN DFPT permittivity and Born charges with their ground state (12 atoms, 75 k-points, further k-points of its own for the field's response): 10 s on 16 vCPUs (AMD EPYC).", "phonopy, phonon spectrum and thermal properties from given force constants (12 atoms): 5 s on 4 vCPUs (AMD EPYC).", "phonopy, phonon density of states from given force constants (12 atoms): 4 s on 4 vCPUs (AMD EPYC).", "phonopy, phonon dispersion from given force constants (12 atoms): 2 s on 4 vCPUs (AMD EPYC).", "Together these used 21 vCPU-hours."]}}